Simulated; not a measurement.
{"fragment": "Al(C2H5)3", "formula": "AlC6H15", "covered_by": "PF3*, 2 in the cell, or 1.9 a nm²", "face": "RuAl(100)", "about": "Part of a network of reactions for the thermal atomic layer deposition of RuAl on itself. The slab was cut from the crystal at rev-vdW-DF2's lattice (a = 2.993 Å), and is 8.8 Å thick, with its lowest 57% of atoms held and Al outermost. In rev-vdW-DF2 it had the lowest surface energy of 8 endings of 5 low-index faces that aren't polar, each in its smallest cell, at chemical potentials midway between those of the film's equilibria with its two neighbouring solids. In rev-vdW-DF2's tests of this slab with Cl, CO and an adatom, a finer k-mesh than the energies' moved an energy of adsorption by up to 0.02 eV (0.9%), a wider cell (where the site was the same) by 0.02 eV (0.9%), and more held layers by 0.02 eV (1.2%), where the percentages are of those energies' mean size.", "method": "Plane-wave PAW DFT in our DFT code. rev-vdW-DF2 made the structures and vibrations, from starts that learned potentials proposed, and r²SCAN+rVV10, optB88-vdW and RPBE are single points on those structures. optB88-vdW is close kin to rev-vdW-DF2, so their agreement shows little. RPBE has no dispersion, so it binds large fragments too weakly, to the slab and to each other. A star marks what is adsorbed. Energies are electronic, with no zero-point energy unless they say so. PET-MAD ran with D3 dispersion. The slab is Al48Ru36, with its lowest 48 atoms held, in a cell of 1.07 nm² by 30 Å, with a dipole correction. Its k-mesh is 2×2 shifted for structures and 3×3 for energies, which are extrapolated from a Gaussian smearing of 0.2 eV. Each energy had a search for lower electronic states. rev-vdW-DF2's also tested for a magnet, and the other methods have spin only where it found one. In a bond or a structure the slab's atoms are marked (s) and the layer's (l), and z is from the slab's highest atom under the layer alone. Atoms count as bonded within 1.22 times the sum of their covalent radii plus 0.1 Å, and hollows of different stacking aren't told apart. Wavenumbers are with the slab held still, so by the reduced mass the stretch of a bond to one of its atoms is too low, by up to about half where that atom is much the lighter. The layer is held still too, so the stretch of a heavy atom's bond to one of its light atoms can be several times too low. The layer's copies are spectators, and whatever the equation names is added to them. Every structure has that same count, which stay whole on the slab but are arranged anew, and its energy is taken against the layer alone, as its own search arranged it, which needn't be the lowest way. What is added can squeeze the spectators into the rest of a small cell, which can cost more than on a wide face at this coverage. Only a metal atom that is added, bare or in a complex, may bond to spectators, and not if one of its ligands is their like. Any other bond to one counts as another species, and so as another step. Whether such a layer would form, or last at a process's temperature, isn't tested here.", "the_layer_alone_in_rev-vdW-DF2": {"copies_by_their_bonds": {"F to 1 Al (×2); P to 4 Al": 2}}, "known_errors": ["Against 9 binding energies of H, O and small molecules on Ru, Rh and Ir, derived from measurements, the mean absolute error was 0.33 eV (29% of the mean size) in rev-vdW-DF2, 0.49 (43%) in r²SCAN+rVV10, 0.33 (29%) in optB88-vdW and 0.29 (25%) in RPBE. In rev-vdW-DF2, all of them were too strong. RPBE's error is mostly that of NH₃ and two alkanes, which it binds too weakly or not at all. In rev-vdW-DF2, 7 differences between them of over 0.2 eV (0.61 on average) were 25% off, and 100% had the right sign. So rev-vdW-DF2 missed our pass mark (0.2 eV and 25%, with differences under 50% off and 85% right in sign). Trends between faces are barely tested. No measured case had a halogen, a precursor or a large ligand, or was on Mo or a compound.", "In all 26 whole reactions that were checked against tabulated enthalpies (of metal halides, carbonyls and RuO₄), all four methods put the way from the gaseous precursor to the film too far uphill, by a mean 1.6 to 1.9 eV a molecule (47% to 57% of the mean size). Their spread doesn't show this error, and how it's shared among the steps is unknown.", "That check is of clean faces. Among spectators only two values were checked, water's binding among O on Ru and CO's barrier to burning among O on Rh (with 0.44 of a layer, against the measured 0.5), and the mean absolute error was 0.18 eV (20% of the mean size) in rev-vdW-DF2, 0.33 (37%) in r²SCAN+rVV10, 0.18 (21%) in optB88-vdW and 0.27 (30%) in RPBE. These are too few for a pass.", "A lower arrangement may exist. A fragment that is no step's reactant has seldom had such a start.", "Of 161 random states and tops on covered faces, a search twice as long from another seed found one lower by over 0.1 eV for 29 (18%), by 1.12 eV at most, and only a higher one for 25. It found one for 1 of the 2 that had none.", "In 14 random cases with no spin in the narrower cells, VASP's r²SCAN+rVV10 gave the saddles' heights over their two ends within 0.008 eV of this program's on average (1.0% of their mean size), and 0.04 eV at worst."], "search": "The learned potential PET-MAD relaxed 56 starts, and then 32 changes to the lowest. The starts brought the free molecule down onto the layer or into a hole in it, or took its poses from the clean face, so a lower form may lie behind a barrier. Some were set aside, as a spectator broke up (36 starts). Another learned potential relaxed the lowest again. DFT relaxed 6 of the proposed structures.", "reaction": "Al(C2H5)3(g) → Al(C2H5)3*", "its_energy_eV": {"covered": {"rev-vdW-DF2": -1.92, "r²SCAN+rVV10": -2.14, "optB88-vdW": -2.0, "RPBE": -0.25, "range": "1.89 eV, 120% of their mean size (0.22 eV without RPBE)", "signs": "agree"}, "clean": {"rev-vdW-DF2": -1.69, "r²SCAN+rVV10": -1.89, "optB88-vdW": -1.69, "RPBE": -0.3}}, "rise_from_the_clean_face_eV": {"rev-vdW-DF2": -0.24, "r²SCAN+rVV10": -0.25, "optB88-vdW": -0.31, "RPBE": 0.05, "range": "0.36 eV, 169% of their mean size (0.07 eV without RPBE)", "signs": "differ, but only by RPBE's"}, "entrance": "PET-MAD pressed the molecule through the layer onto the slab and lifted it off in several ways, and DFT relaxed only the highest point of the lowest one or two, with the height of its centre held and springs that keep its bonds from stretching far, which can raise it. A point whose layer then moved by over 0.8 Å is passed over, so the easiest way in may be lower. It lay 4.5 Å from the slab, and at -0.03 eV against the free molecule in rev-vdW-DF2. So no clear barrier over the gas was seen, but the potential may hide one further in. The layer moved by up to 0.3 Å in that relaxation, so a point further in may lie higher.", "in_rev-vdW-DF2": {"bonded": "Al to 4 Al and 1 Ru; C to 1 Al (×2)", "bonded_on_the_clean_face": "Al to 4 Al and 1 Ru; C to 1 Al (×2)", "bonds_to_the_slab_Å": {"Al1–Al(s)": [2.61, 2.63, 3.0, 3.05], "Al1–Ru(s)": [2.64], "C2–Al(s)": [2.17], "C9–Al(s)": [2.25]}, "own_bonds_Å": {"Al1–C2": 2.29, "C2–C5": 1.54, "Al1–C9": 2.15, "C9–C12": 1.53, "Al1–C16": 2.0, "C16–C19": 1.54}, "bader_charge_e": -0.27, "bader_charges_e": {"Al1": 2.07, "C2": -0.8, "C5": -0.01, "C9": -0.84, "C12": 0.04, "C16": -0.67, "C19": 0.03}, "work_function_eV": {"the_layer_alone": 5.1, "with_it": 4.57}, "wavenumbers_cm-1": "56 64 76 84 108 132 151 170 176 185 202 225 234 242 254 268 297 332 384 407 471 510 568 609 883 896 901 937 947 954 974 980 988 1170 1172 1193 1200 1214 1226 1340 1352 1363 1366 1378 1394 1420 1435 1441 1448 1450 1458 2804 2863 2888 2900 2907 2915 2917 2919 2937 2966 2974 2979 2987 2991 3013", "to_the_nearest_spectators_Å": ["H6–F(l) 2.22", "H17–P(l) 2.95"], "structure_Å": "Al1 0.00 0.00 1.64; C2 2.18 0.33 2.24; H3 1.48 0.22 3.10; H4 2.79 -0.59 2.38; C5 3.02 1.58 2.56; H6 4.01 1.53 2.10; H7 3.20 1.69 3.64; H8 2.51 2.51 2.23; C9 -0.84 1.88 2.26; H10 -1.52 1.24 2.84; H11 -1.61 2.52 1.77; C12 -0.06 2.80 3.20; H13 -0.74 3.38 3.85; H14 0.55 3.54 2.65; H15 0.63 2.25 3.86; C16 -0.50 -1.34 3.04; H17 0.37 -2.01 3.14; H18 -1.33 -1.98 2.70; C19 -0.85 -0.77 4.43; H20 -0.99 -1.57 5.17; H21 -1.78 -0.18 4.42; H22 -0.05 -0.11 4.83; Ru(s) -0.14 -0.29 -0.97; Al(s) -0.61 1.95 0.02; Al(s) 2.10 0.16 0.08; Al(s) -2.40 -0.72 -0.01; Al(s) 0.33 -2.54 0.00; F(l) 6.13 1.00 1.68; P(l) 0.69 -4.61 1.77"}, "doubts": ["Some of these results are doubtful; see the notes after them."], "notes_on_the_results": {"doubts": ["In rev-vdW-DF2 4 of 6 starts of Al(C2H5)3* didn't stay as they were. The lowest of those bonded to a spectator, or changed or pushed off one, 0.23 eV below the given state, which may be short-lived."]}, "run_times": ["a search for a fragment's layers with the learned potential PET-MAD (100 atoms): 693 s on 16 vCPUs (AMD EPYC).", "anneals by molecular dynamics, and relaxations with a learned potential, and not DFT (92 atoms): 126 s on one shared H100.", "relaxations with a learned potential, and not DFT, 2 runs (92 to 114 atoms): 1 to 2 s each on one shared H100.", "rev-vdW-DF2 relaxation of a slab in our DFT code, 11 runs (92 to 114 atoms): 71 to 846 s each on 16 vCPUs (AMD EPYC, Intel Xeon).", "rev-vdW-DF2 single point on a slab in our DFT code, with a search for lower electronic states, 7 runs (92 to 114 atoms): 23 to 765 s each on 16 vCPUs (AMD EPYC, Intel Xeon).", "a search for a fragment's poses with the learned potential PET-MAD (106 atoms): 1,202 s on 16 vCPUs (AMD EPYC).", "a search for a fragment's poses among spectators with the learned potential PET-MAD (114 atoms): 735 s on 16 vCPUs (AMD EPYC).", "r²SCAN+rVV10 single point on a slab in our DFT code, with a search for lower electronic states, 4 runs (92 to 114 atoms): 137 to 333 s each on 16 vCPUs (AMD EPYC, Intel Xeon).", "optB88-vdW single point on a slab in our DFT code, with a search for lower electronic states, 4 runs (92 to 114 atoms): 75 to 97 s each on 16 vCPUs (AMD EPYC, Intel Xeon).", "RPBE single point on a slab in our DFT code, with a search for lower electronic states, 4 runs (92 to 114 atoms): 32 to 46 s each on 16 vCPUs (AMD EPYC).", "rev-vdW-DF2 force constants of an adsorbate by finite differences in our DFT code, 4 runs (114 atoms): 462 to 1,942 s each on 16 vCPUs (AMD EPYC, Intel Xeon).", "rev-vdW-DF2 relaxation with a molecule's height held in our DFT code, with the learned potential PET-MAD choosing the steps, 2 runs (114 atoms): 91 to 184 s each on 16 vCPUs (AMD EPYC, Intel Xeon)."]}